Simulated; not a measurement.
{"formula": "MgHg2Se2S", "space_group": "Cmc2_1", "property": "Pockels effect", "method": {"name": "r²SCAN perturbation theory for χ⁽²⁾, the Raman tensors and the Born charges, and r²SCAN+rVV10 finite displacements for the vibrations at Γ, in a clamped cell at 0 K and at low optical frequency", "program": "The DFT code, with our own scripts for combining those by Veithen, Gonze and Ghosez's formula", "known_error": "In our tests on three crystals whose gaps in r²SCAN are under 1.5 eV, CdSe's r was 0.9 times the measured one, GaAs's 1.4 times, and CuCl's had the wrong sign."}, "notes": ["r is in Voigt's notation, with x, y and z along a, b and c. Symmetry gives the entries that aren't listed, and all change sign in the inverted crystal.", "Each largest value is over all polarisations of the light and directions of the field. The field's sense, which isn't given, is the one that makes r positive, and its parts' signs follow that.", "A field E changes the refractive index n by −n³rE/2.", "The tests that give the known error had no compound of Hg.", "The values leave out spin–orbit coupling.", "The remaining notes are on the crystal's structure and ground state.", "Without spin–orbit coupling, a narrow gap in r²SCAN+rVV10 of a compound of Sb, Te, Hg or Tl can be too wide as well as too narrow."], "structure": {"cell": {"a": 12.689, "b": 7.304, "c": 6.915}, "sites": [["Mg", "4a", 0, 0.1529, 0], ["Hg", "8b", 0.1619, 0.3232, 0.4789], ["Se", "8b", 0.1591, 0.3288, 0.8652], ["S", "4a", 0, 0.1498, 0.3524]], "relaxed_in": "r²SCAN+rVV10", "starting_structure": "a calculated one from the Alexandria database"}, "values": {"largest_r_pm_per_V": 11.8, "largest_n3r_pm_per_V": 230, "largest_n3r_over_the_permittivity_along_the_field_pm_per_V": 14.6, "of_the_largest_r": {"light_polarised": "along c", "field": "along c", "electrons_part_pm_per_V": 3.65, "ions_part_pm_per_V": 8.17, "clamped_permittivity_along_the_field": 15.7, "vibrations_that_give_most": [{"frequency_cm-1": 82, "part_pm_per_V": 4.35, "kinetic_energy": "35% on S, 30% on Mg, 24% on Hg and 10% on Se"}, {"frequency_cm-1": 41, "part_pm_per_V": 2.96, "kinetic_energy": "78% on Hg and 10% on Se"}]}, "r_pm_per_V": {"r33": -11.8, "r23": 5.95, "r42": 4.94, "r13": 4.55, "r51": 3.72}, "electrons_parts_pm_per_V": {"r33": -3.65, "r23": 2.4, "r42": 2.4, "r13": 2.08, "r51": 2.09}, "ions_parts_pm_per_V": {"r33": -8.17, "r23": 3.55, "r42": 2.54, "r13": 2.47, "r51": 1.63}, "refractive_indices_for_light_polarised": {"along a": 2.697, "along b": 2.69, "along c": 2.689}}, "ground_state": {"method": "r²SCAN+rVV10", "program": "dft", "energy_above_hull_meV_per_atom": 85, "magnetic_order": "none"}, "notes_on_the_results": {"notes": ["The electrons' response keeps r²SCAN's own gap, which is about 0.8 eV on its k-mesh, though a mesh can miss the band edges. The cell is clamped, as above its acoustic resonances, so the part that a piezoelectric strain adds is left out.", "The product n³r is largest for about the same light and field as r.", "The ratio of n³r to the clamped permittivity along the field is largest for about the same light and field as r."]}, "run_times": {"this_property": ["r²SCAN DFPT Raman tensors and χ⁽²⁾ with their ground state (12 atoms, 4×4×4 k-mesh, 6×6×6 k-mesh for the density and further k-points of its own for the field's response): 20 min on 16 vCPUs (AMD EPYC).", "r²SCAN+rVV10 finite-difference Γ-point phonons with their ground state (12 atoms, 120 k-points): 11 s on one H100 GPU.", "r²SCAN DFPT permittivity and Born charges with their ground state (12 atoms, 120 k-points, further k-points of its own for the field's response): 6 s on one H100 GPU.", "Together these used 5.3 vCPU-hours and 18 s of an H100."]}}